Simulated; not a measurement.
{"material": "amorphous SiO₂/largely crystalline HfO₂ with an oxide layer of 75% Sr and 25% Te", "family": "dipole layers between amorphous silica and largely crystalline hafnia", "design": {"dopant": "Te", "codopant": "Sr", "share": 75}, "added_cations_1e14_per_cm2": {"Sr": 5.44, "Te": 1.81}, "method": "Learned potentials made this structure. NEP89 quenched the two films, and PET-MAD relaxed them, and then, with every mass set to 25 u, melted the middle of the stack at 5000 K, held it at 3200 K for 4.5 ps, cooled it to 1400 K in 9 ps and then to 100 K, and relaxed it. r²SCAN at 500 eV (PAW, Γ point, dipole correction) then relaxed it for up to 12 steps, towards 0.12 eV/Å. Atoms tagged 0 stayed where the potentials put them, and those tagged 2 moved as one body. The undoped stacks' and crystalline oxides' values were calculated beforehand in the DFT code, with the same PAW files. A threshold shift is the vacuum step of a blank, which is the same stack with a layer of HfO₂, less this stack's.", "check_against_measurements": "This method missed its check: for six elements, differences between mean shifts were 0.32 V off, where 0.25 was allowed and predicting no change gives 0.44. That supports a large change's direction, and not its size. The other quantities are unchecked. Measured with Sr alone, in other stacks: the most negative of five caps of unknown dose (Kirsch et al., Applied Physics Letters, 2008), whose shifts were 0.25 to 0.6 V in size (Sivasubramani et al., VLSI Symposium 2007). No measured shift was compared for Te.", "limits": "There is no silicon channel, gate metal or fixed charge, and the layer was put at the interface by hand. The potentials have no explicit long-range electrostatics. PET-MAD's energies favour large dipoles more than r²SCAN's do, so it probably exaggerates differences between layers. The slab's free faces can set its gap. The melt's height is fixed by an assumed volume for each oxide, which the added thickness mostly repeats.", "note": "This is one small glass. Its step scatters from glass to glass by 0.6 to 1.2 V, depending on the layer, so only the mean of many is a prediction. A state's shares are as the DFT code divides it among the atoms, and another division would give other shares.", "zero_of_the_shifts": "The blank only adds HfO₂ to HfO₂, which should shift nothing, yet its vacuum step lies 0.26 ± 0.05 V from that of the stack with no layer, for an unknown cause. So the zero of these shifts is unsure by about that much, and those from the blank were mostly more negative than the measured ones.", "threshold_shift_of_all_cells_V": {"mean": -1.175, "standard_error": 0.09, "cells": 128, "mean_from_the_stack_with_no_layer": -0.911}, "r2SCAN": {"vacuum_step_hafnia_less_silica_eV": 1.368, "slab_gap_eV": 2.288, "highest_filled_state_shares": {"Si": 0.0, "O": 0.94, "Hf": 0.03, "Sr": 0.03, "Te": 0.0}, "lowest_empty_state_shares": {"Si": 0.01, "O": 0.51, "Hf": 0.0, "Sr": 0.03, "Te": 0.44}, "threshold_shift_V": -2.761, "largest_force_left_eV_per_angstrom": 0.61, "dopants": {"Sr": {"effective_coordination_number": 5.01, "oxygen_bond_angstrom": 2.489, "share_of_its_oxygens_on_Si": 0.3, "share_of_its_oxygens_on_Hf": 0.59}, "Te": {"effective_coordination_number": 2.86, "oxygen_bond_angstrom": 1.885, "share_of_its_oxygens_on_Si": 0.0, "share_of_its_oxygens_on_Hf": 0.2}}, "Si_O_Si_bridges": 46, "oxygens_on_one_Si": 4, "O_O_bonds": 0}, "structure_from_the_learned_potentials": {"cell_angstrom": [10.5, 10.5, 29.0], "elements": "Si O O O O O O O O O Si Si O Si O O O O O Si O O Si Si Si O O Si O O O O O Si Si Si Si O O O Si O Si O O Si O Si O O O O O O O Si Si O O Si O Si Si O O Si O O O O O Si Hf Hf O Hf Hf O O O Hf O Hf O O O O O O O O O O O Hf Hf O O O O O O O O O O O Hf O O O Hf O Hf Hf O Hf O O Hf O Hf Hf O O Hf O O Hf O O Hf Hf O Hf O O O Hf O Hf O O Hf Sr O Sr Sr Sr Te O O O O Sr O O O Sr O O Te", "tags": "010010000000111110100001100110100011110101010110101010110010011000011110111212122212222222211122112221121221121212111212122211122111212111121221111111111111111111", "positions_angstrom": [[1.001, 0.464, 6.057], [0.697, 9.195, 9.913], [0.733, 9.462, 5.431], [10.414, 1.648, 5.716], [2.655, 8.689, 11.564], [9.079, 9.995, 8.395], [3.467, 5.588, 7.27], [7.79, 6.24, 5.069], [2.524, 7.428, 5.444], [0.857, 7.606, 7.382], [3.625, 1.691, 6.521], [9.263, 5.832, 5.652], [9.741, 2.019, 12.193], [4.053, 9.448, 11.342], [8.623, 0.057, 13.427], [7.153, 4.232, 12.094], [7.284, 6.768, 11.445], [1.061, 4.887, 7.619], [0.541, 10.156, 12.528], [0.24, 6.236, 8.012], [2.949, 3.075, 7.008], [9.174, 3.035, 7.749], [0.988, 7.881, 5.78], [7.874, 5.224, 11.149], [1.841, 3.828, 10.722], [4.939, 6.402, 5.121], [7.831, 2.153, 5.691], [10.035, 0.804, 13.316], [0.185, 6.406, 9.602], [4.55, 7.909, 7.202], [4.808, 1.763, 10.141], [6.599, 3.22, 7.749], [0.977, 0.293, 7.663], [2.572, 4.368, 7.882], [9.815, 2.261, 10.603], [0.087, 10.323, 8.913], [0.287, 6.145, 11.182], [7.387, 9.035, 10.27], [10.41, 6.859, 5.06], [5.292, 8.481, 11.828], [3.802, 6.824, 6.236], [8.285, 2.386, 10.015], [9.294, 2.764, 6.125], [7.867, 4.82, 9.544], [5.089, 1.95, 5.853], [6.332, 7.858, 10.745], [2.787, 4.162, 9.456], [7.906, 3.385, 8.726], [2.562, 2.609, 11.487], [3.947, 0.714, 7.755], [3.922, 0.345, 12.116], [9.305, 6.053, 7.276], [0.054, 1.045, 9.925], [6.349, 5.993, 7.231], [0.307, 3.5, 10.281], [4.068, 1.926, 11.654], [7.565, 9.588, 8.725], [6.233, 4.165, 5.294], [0.358, 7.61, 11.933], [6.339, 5.727, 5.625], [6.504, 0.295, 8.499], [4.943, 0.564, 9.02], [1.083, 9.029, 11.487], [2.498, 0.951, 5.61], [7.126, 8.416, 7.706], [6.422, 2.822, 6.162], [9.533, 4.225, 5.4], [9.408, 5.513, 11.706], [5.606, 7.153, 9.507], [1.584, 5.227, 11.56], [4.417, 9.718, 9.781], [5.906, 7.376, 7.936], [0.124, 10.433, 18.631], [8.691, 2.658, 19.856], [7.015, 9.206, 20.252], [8.8, 6.968, 23.512], [5.29, 8.008, 19.778], [1.796, 8.222, 21.927], [3.528, 9.369, 20.266], [1.799, 0.248, 22.122], [3.548, 9.634, 22.411], [5.298, 8.222, 21.929], [6.945, 5.273, 18.486], [0.052, 5.818, 23.935], [3.548, 3.011, 23.882], [8.799, 5.496, 22.126], [0.049, 8.258, 23.884], [5.297, 2.972, 21.926], [7.045, 3.01, 23.881], [7.048, 8.26, 23.887], [3.55, 0.571, 23.936], [1.976, 6.5, 18.073], [3.547, 4.131, 15.349], [0.166, 6.808, 19.898], [3.549, 4.383, 22.411], [0.049, 9.633, 22.414], [2.032, 3.943, 18.264], [0.021, 4.097, 20.037], [0.049, 3.01, 23.88], [7.048, 0.571, 23.94], [1.799, 2.973, 21.926], [8.858, 6.071, 18.297], [10.396, 1.52, 19.968], [3.549, 5.82, 23.938], [7.009, 6.769, 19.879], [8.798, 8.222, 21.929], [5.301, 0.247, 22.122], [0.265, 5.288, 18.361], [10.397, 4.091, 16.643], [5.298, 5.497, 22.122], [6.718, 5.044, 16.403], [7.048, 9.633, 22.416], [2.832, 6.783, 14.553], [1.8, 6.968, 23.509], [5.356, 2.572, 19.828], [1.693, 1.283, 18.248], [9.042, 2.656, 16.369], [8.798, 0.246, 22.126], [3.476, 0.478, 16.395], [5.299, 1.718, 23.509], [7.061, 4.114, 20.264], [8.798, 1.718, 23.511], [5.298, 6.968, 23.512], [7.047, 5.821, 23.936], [3.53, 1.602, 19.993], [3.583, 0.216, 18.382], [7.138, 1.513, 19.994], [0.049, 0.571, 23.936], [1.8, 1.72, 23.509], [5.192, 3.97, 18.352], [0.178, 9.347, 20.337], [1.86, 7.963, 19.811], [7.047, 4.384, 22.411], [1.806, 9.23, 18.188], [0.05, 4.384, 22.41], [0.033, 1.531, 14.657], [8.121, 3.403, 18.028], [3.544, 6.804, 20.136], [8.818, 7.763, 19.79], [1.801, 5.498, 22.119], [1.768, 2.643, 19.803], [3.545, 8.261, 23.881], [8.798, 2.972, 21.927], [3.593, 5.315, 18.759], [7.157, 2.043, 12.846], [4.866, 2.655, 12.785], [1.892, 2.378, 16.064], [8.675, 8.296, 13.043], [5.332, 2.685, 16.209], [3.685, 5.298, 13.885], [7.5, 2.524, 15.171], [5.451, 6.105, 14.207], [7.848, 7.246, 14.919], [3.522, 4.102, 20.354], [3.373, 8.196, 16.418], [5.275, 1.361, 18.191], [9.323, 1.055, 17.465], [5.177, 6.497, 18.188], [7.127, 10.353, 18.119], [4.953, 9.134, 18.119], [9.129, 9.014, 18.304], [7.253, 5.51, 14.696]]}, "structure_after_r2SCAN": {"cell_angstrom": [10.5, 10.5, 29.0], "elements": "Si O O O O O O O O O Si Si O Si O O O O O Si O O Si Si Si O O Si O O O O O Si Si Si Si O O O Si O Si O O Si O Si O O O O O O O Si Si O O Si O Si Si O O Si O O O O O Si Hf Hf O Hf Hf O O O Hf O Hf O O O O O O O O O O O Hf Hf O O O O O O O O O O O Hf O O O Hf O Hf Hf O Hf O O Hf O Hf Hf O O Hf O O Hf O O Hf Hf O Hf O O O Hf O Hf O O Hf Sr O Sr Sr Sr Te O O O O Sr O O O Sr O O Te", "tags": "010010000000111110100001100110100011110101010110101010110010011000011110111212122212222222211122112221121221121212111212122211122111212111121221111111111111111111", "positions_angstrom": [[1.001, 0.464, 6.057], [0.718, 9.118, 9.837], [0.733, 9.462, 5.431], [10.414, 1.648, 5.716], [2.682, 8.544, 11.447], [9.079, 9.995, 8.395], [3.467, 5.588, 7.27], [7.79, 6.24, 5.069], [2.524, 7.428, 5.444], [0.857, 7.606, 7.382], [3.625, 1.691, 6.521], [9.263, 5.832, 5.652], [9.58, 1.73, 12.172], [4.058, 9.353, 11.288], [8.632, -0.587, 12.986], [7.288, 3.997, 12.033], [7.266, 6.663, 11.508], [1.061, 4.887, 7.619], [0.709, 10.105, 12.411], [0.24, 6.236, 8.012], [2.949, 3.075, 7.008], [9.174, 3.035, 7.749], [0.988, 7.881, 5.78], [7.9, 5.137, 11.182], [1.789, 3.751, 10.711], [4.939, 6.402, 5.121], [7.831, 2.153, 5.691], [9.904, 0.368, 13.129], [0.153, 6.369, 9.598], [4.55, 7.909, 7.202], [4.797, 1.709, 10.134], [6.599, 3.22, 7.749], [0.977, 0.293, 7.663], [2.572, 4.368, 7.882], [9.747, 2.147, 10.624], [0.092, 10.286, 8.91], [0.287, 6.098, 11.179], [7.398, 8.996, 10.24], [10.41, 6.859, 5.06], [5.315, 8.446, 11.805], [3.802, 6.824, 6.236], [8.256, 2.307, 9.951], [9.294, 2.764, 6.125], [7.907, 4.802, 9.549], [5.089, 1.95, 5.853], [6.403, 7.809, 10.774], [2.738, 4.083, 9.441], [7.906, 3.385, 8.726], [2.516, 2.512, 11.433], [3.947, 0.714, 7.755], [3.878, 0.254, 12.057], [9.305, 6.053, 7.276], [0.077, 1.008, 9.909], [6.349, 5.993, 7.231], [0.226, 3.424, 10.389], [4.016, 1.84, 11.623], [7.565, 9.588, 8.725], [6.233, 4.165, 5.294], [0.37, 7.548, 11.929], [6.339, 5.727, 5.625], [6.504, 0.295, 8.499], [4.941, 0.524, 9.013], [1.109, 8.922, 11.409], [2.498, 0.951, 5.61], [7.126, 8.416, 7.706], [6.422, 2.822, 6.162], [9.533, 4.225, 5.4], [9.422, 5.485, 11.753], [5.667, 7.125, 9.509], [1.596, 5.18, 11.498], [4.422, 9.664, 9.732], [5.906, 7.376, 7.936], [-0.277, 9.246, 18.521], [8.266, 1.524, 19.814], [6.633, 8.037, 20.166], [8.403, 5.759, 23.454], [4.911, 6.842, 19.732], [1.4, 7.014, 21.87], [3.129, 8.19, 20.183], [1.403, -0.961, 22.065], [3.152, 8.426, 22.354], [4.902, 7.014, 21.872], [6.562, 4.155, 18.464], [-0.345, 4.61, 23.878], [3.152, 1.803, 23.825], [8.402, 4.287, 22.068], [-0.348, 7.049, 23.827], [4.901, 1.763, 21.869], [6.648, 1.802, 23.824], [6.652, 7.052, 23.83], [3.154, -0.637, 23.878], [1.589, 5.329, 18.057], [3.133, 3.134, 15.539], [-0.229, 5.63, 19.869], [3.153, 3.174, 22.354], [-0.348, 8.424, 22.356], [1.645, 2.762, 18.257], [-0.377, 2.901, 20.002], [-0.347, 1.801, 23.823], [6.651, -0.638, 23.883], [1.403, 1.764, 21.869], [8.473, 4.911, 18.258], [9.918, 0.338, 19.806], [3.153, 4.612, 23.881], [6.63, 5.599, 19.862], [8.402, 7.014, 21.872], [4.904, -0.962, 22.064], [-0.11, 4.136, 18.357], [10.04, 2.995, 16.642], [4.901, 4.288, 22.065], [6.353, 4.107, 16.316], [6.652, 8.425, 22.358], [1.699, 5.615, 14.821], [1.404, 5.759, 23.452], [4.944, 1.421, 19.765], [1.329, 0.091, 18.247], [8.717, 1.578, 16.269], [8.401, -0.962, 22.069], [2.987, -0.829, 16.338], [4.903, 0.509, 23.452], [6.669, 2.953, 20.196], [8.402, 0.51, 23.454], [4.902, 5.76, 23.454], [6.651, 4.613, 23.878], [3.153, 0.414, 19.956], [3.199, -0.97, 18.364], [6.722, 0.358, 19.905], [-0.347, -0.638, 23.879], [1.404, 0.511, 23.452], [4.829, 2.839, 18.285], [-0.245, 8.164, 20.248], [1.462, 6.782, 19.762], [6.651, 3.175, 22.354], [1.399, 8.043, 18.123], [-0.347, 3.175, 22.353], [-0.297, 0.912, 14.587], [7.686, 2.182, 17.912], [3.154, 5.625, 20.104], [8.435, 6.612, 19.733], [1.405, 4.289, 22.062], [1.37, 1.456, 19.774], [3.148, 7.053, 23.824], [8.402, 1.764, 21.87], [3.207, 4.164, 18.724], [7.058, 1.677, 12.7], [4.816, 2.568, 12.75], [1.553, 1.259, 16.18], [8.79, 7.639, 13.64], [5.112, 1.697, 16.19], [2.897, 4.381, 14.167], [7.21, 1.575, 15.001], [4.437, 5.554, 14.66], [7.128, 6.469, 14.809], [3.159, 2.899, 20.285], [2.998, 7.133, 16.358], [4.839, 0.24, 18.064], [9.086, -0.171, 17.115], [4.801, 5.352, 18.167], [6.733, 9.225, 18.064], [4.59, 7.985, 18.068], [8.724, 7.839, 18.192], [6.312, 4.826, 14.612]]}, "run_times": ["melt and quench of 2 cells with the learned potential PET-MAD, 64 runs (162 atoms): 2,706 to 5,179 s each on 4 vCPUs (AMD EPYC, Intel Xeon).", "r²SCAN relaxation, 128 runs (162 atoms): 121 to 1,333 s each on 16 vCPUs (AMD EPYC, Intel Xeon).", "HSE06 single point, 4 runs (162 atoms): 609 to 1,243 s each on 16 vCPUs (AMD EPYC, Intel Xeon)."]}